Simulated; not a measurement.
{"formula": "Ca2NiRhGe4", "space_group": "Amm2", "property": "plasma frequency and Fermi velocity", "method": {"name": "r²SCAN", "program": "The DFT code and BoltzTraP2 26.3.1", "known_error": "In our tests on 28 metals, its plasma frequencies missed the measured ones by 13% in the median and were mostly too high, most of all in the magnets Fe and FeSn, at 1.7 and 2.6 times the measured."}, "notes": ["BoltzTraP2 interpolated the bands from 228 irreducible k-points. The sums over the Fermi surface are at 300 K, without spin–orbit coupling. The plasma frequency is Drude's, unscreened. All electrons are taken to have one mean free path λ, which isn't calculated. Correlations that make electrons heavier are left out."], "structure": {"cell": {"a": 6.789, "b": 4.007, "c": 10.858}, "sites": [["Ca", "2a", 0, 0, 0], ["Ca", "2b", 0.5, 0, 0.1264], ["Ni", "2a", 0, 0, 0.273], ["Rh", "2b", 0.5, 0, 0.8521], ["Ge", "4c", 0.1922, 0, 0.7165], ["Ge", "4c", 0.2932, 0, 0.405]], "relaxed_in": "r²SCAN", "starting_structure": "a calculated one from the Open Quantum Materials Database"}, "values": {"plasma_frequency_eV": 4.66, "rms_fermi_velocity_1e5_m_per_s": 6.45, "resistivity_times_mean_free_path_1e-16_ohm_m2": 15.1, "lowest_plasma_frequency_eV": 3.93, "highest_plasma_frequency_eV": 5.13, "resistivity_times_mean_free_path_along_best_axis_1e-16_ohm_m2": 13.3, "resistivity_times_mean_free_path_along_worst_axis_1e-16_ohm_m2": 20.3}, "ground_state": {"method": "r²SCAN", "program": "dft", "energy_above_hull_meV_per_atom": 67, "magnetic_order": "none"}, "notes_on_the_results": {"notes": ["The plasma frequency is 5.13 eV along b, 4.84 along a and 3.93 along c, with a root mean square of 4.66. On their own k-mesh, these sums have 0.37 states per eV and atom at the Fermi level.", "The resistivity times λ is 13.3 × 10⁻¹⁶ Ω m² along b, 13.5 along a and 20.3 along c, with a harmonic mean of 15.1."]}, "run_times": {"this_property": ["r²SCAN single point with band energies (8 atoms, 300 k-points, bands at 102 k-points): 30 s on 4 vCPUs (AMD EPYC).", "r²SCAN single point with band energies, 2 runs (8 atoms, 300 k-points): 18 s (bands at 228 k-points) and 23 s (bands at 320 k-points) on 16 vCPUs (AMD EPYC).", "BoltzTraP2, band interpolation and Boltzmann transport, 2 runs (8 atoms, 4 bands): 6 s (228 irreducible k-points) and 7 s (102 irreducible k-points) on 4 vCPUs (AMD EPYC).", "Together these used 14 vCPU-minutes."]}}